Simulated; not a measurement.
{"material": "amorphous SiO₂/largely crystalline HfO₂ with an oxide layer of 50% Lu and 50% Y", "family": "dipole layers between amorphous silica and largely crystalline hafnia", "design": {"dopant": "Lu", "codopant": "Y", "share": 50}, "added_cations_1e14_per_cm2": {"Lu": 3.63, "Y": 3.63}, "method": "Learned potentials made this structure. NEP89 quenched the two films, and PET-MAD relaxed them, and then, with every mass set to 25 u, melted the middle of the stack at 5000 K, held it at 3200 K for 4.5 ps, cooled it to 1400 K in 9 ps and then to 100 K, and relaxed it. r²SCAN at 500 eV (PAW, Γ point, dipole correction) then relaxed it for up to 12 steps, towards 0.12 eV/Å. Atoms tagged 0 stayed where the potentials put them, and those tagged 2 moved as one body. The undoped stacks' and crystalline oxides' values were calculated beforehand in the DFT code, with the same PAW files. A threshold shift is the vacuum step of a blank, which is the same stack with a layer of HfO₂, less this stack's.", "check_against_measurements": "This method missed its check: for six elements, differences between mean shifts were 0.32 V off, where 0.25 was allowed and predicting no change gives 0.44. That supports a large change's direction, and not its size. The other quantities are unchecked. No measured shift was compared for Lu. Measured with Y alone, in other stacks: −0.14 V for 0.1 nm of its oxide, and −0.22 V for 0.7 nm (Zheng et al., IEEE Transactions on Electron Devices, 2022).", "limits": "There is no silicon channel, gate metal or fixed charge, and the layer was put at the interface by hand. The potentials have no explicit long-range electrostatics. PET-MAD's energies favour large dipoles more than r²SCAN's do, so it probably exaggerates differences between layers. The slab's free faces can set its gap. The melt's height is fixed by an assumed volume for each oxide, which the added thickness mostly repeats.", "note": "This is one small glass. Its step scatters from glass to glass by 0.6 to 1.2 V, depending on the layer, so only the mean of many is a prediction. A state's shares are as the DFT code divides it among the atoms, and another division would give other shares.", "zero_of_the_shifts": "The blank only adds HfO₂ to HfO₂, which should shift nothing, yet its vacuum step lies 0.26 ± 0.05 V from that of the stack with no layer, for an unknown cause. So the zero of these shifts is unsure by about that much, and those from the blank were mostly more negative than the measured ones.", "threshold_shift_of_all_cells_V": {"mean": -0.373, "standard_error": 0.077, "cells": 128, "mean_from_the_stack_with_no_layer": -0.108}, "r2SCAN": {"vacuum_step_hafnia_less_silica_eV": -0.395, "slab_gap_eV": 4.112, "highest_filled_state_shares": {"O": 0.89, "Si": 0.0, "Hf": 0.02, "Y": 0.01, "Lu": 0.08}, "lowest_empty_state_shares": {"O": 0.66, "Si": 0.23, "Hf": 0.03, "Y": 0.04, "Lu": 0.04}, "threshold_shift_V": -0.707, "largest_force_left_eV_per_angstrom": 0.466, "dopants": {"Lu": {"effective_coordination_number": 5.14, "oxygen_bond_angstrom": 2.205, "share_of_its_oxygens_on_Si": 0.11, "share_of_its_oxygens_on_Hf": 0.78}, "Y": {"effective_coordination_number": 5.03, "oxygen_bond_angstrom": 2.23, "share_of_its_oxygens_on_Si": 0.5, "share_of_its_oxygens_on_Hf": 0.4}}, "Si_O_Si_bridges": 43, "oxygens_on_one_Si": 9, "O_O_bonds": 0}, "structure_from_the_learned_potentials": {"cell_angstrom": [10.5, 10.5, 29.0], "elements": "O Si O Si O O Si Si O Si O Si O O O O Si O O O O Si Si O O O Si O O O O O Si O O O O Si O O O O Si O O Si Si Si O O O Si O O Si O O O O O O Si Si O O O O O Si Si Si Si O O O O O Hf O Hf O Hf O O O O Hf O O O Hf O O O Hf Hf O O O O O Hf O O O Hf O O O O O Hf Hf Hf Hf Hf Hf O O Hf O O O O Hf Hf O Hf O O Hf O Hf O O O O Hf Hf Hf O O O O Y Lu O O O O Lu Y O O O Y O Lu Y Lu O O O O", "tags": "11000111100000111010100001100110101010001001010000001100100111111111110012121112111122121221121111122122122212211212212221221212222211112212121111111111111111111111", "positions_angstrom": [[1.125, 4.261, 11.632], [6.386, 9.355, 13.96], [5.775, 4.204, 5.496], [0.482, 7.724, 6.14], [7.397, 4.171, 7.506], [2.945, 3.682, 9.889], [5.676, 10.002, 10.951], [2.465, 8.414, 12.528], [6.015, 9.265, 12.34], [7.151, 4.893, 6.06], [1.87, 5.605, 8.375], [2.647, 4.184, 8.385], [4.549, 8.046, 6.398], [10.038, 4.964, 7.371], [4.868, 0.865, 11.349], [7.1, 5.157, 10.182], [6.296, 6.495, 9.808], [0.224, 9.252, 5.595], [7.439, 7.684, 9.746], [6.677, 8.81, 7.51], [6.385, 0.359, 14.48], [1.114, 0.074, 6.048], [10.056, 5.0, 5.74], [2.691, 8.866, 8.301], [0.391, 0.531, 7.416], [9.894, 1.444, 12.416], [2.676, 3.766, 11.474], [0.072, 7.45, 7.715], [1.223, 1.496, 5.267], [10.324, 6.012, 9.929], [9.596, 9.398, 11.493], [8.544, 4.627, 5.236], [3.015, 9.21, 9.827], [0.797, 4.043, 5.26], [2.783, 2.247, 12.106], [3.434, 2.932, 5.551], [6.937, 10.195, 9.92], [5.918, 7.465, 7.029], [4.088, 4.281, 7.65], [10.306, 6.548, 5.258], [3.605, 7.318, 13.041], [8.363, 1.619, 7.601], [0.286, 5.98, 8.396], [7.028, 2.634, 9.602], [2.669, 10.062, 6.101], [7.571, 3.704, 10.695], [9.507, 0.617, 8.224], [7.537, 9.067, 8.856], [5.611, 6.534, 8.321], [2.092, 7.518, 6.088], [8.942, 9.605, 8.328], [4.738, 3.371, 6.454], [5.507, 8.39, 14.985], [9.849, 1.038, 9.776], [7.131, 2.637, 7.991], [1.788, 3.089, 7.513], [9.25, 3.717, 10.647], [5.706, 2.26, 7.224], [6.842, 6.506, 6.092], [5.799, 5.957, 13.52], [4.626, 9.132, 10.043], [9.77, 0.418, 11.249], [4.642, 6.145, 12.442], [5.152, 6.592, 10.957], [3.686, 4.775, 12.249], [2.308, 8.205, 10.893], [9.563, 5.533, 12.445], [2.547, 0.236, 10.266], [3.269, 0.753, 11.66], [10.227, 4.934, 11.115], [1.808, 2.898, 5.876], [3.081, 8.616, 6.735], [0.423, 0.351, 17.99], [1.984, 9.057, 23.76], [8.974, 2.777, 19.978], [5.484, 9.055, 23.756], [8.984, 8.061, 19.875], [0.21, 7.002, 19.653], [8.945, 0.137, 16.422], [3.735, 2.658, 23.323], [8.952, 2.643, 15.297], [3.604, 1.588, 19.511], [6.922, 0.411, 18.044], [3.758, 5.25, 18.243], [3.737, 4.127, 21.932], [7.236, 4.126, 21.941], [5.693, 4.369, 17.84], [1.993, 6.614, 23.705], [7.221, 8.351, 18.005], [0.234, 4.13, 21.944], [7.234, 2.653, 23.327], [0.168, 5.532, 18.134], [5.476, 0.297, 20.133], [8.984, 6.613, 23.712], [3.827, 6.778, 19.614], [0.287, 1.563, 19.665], [1.539, 1.725, 15.356], [5.295, 3.052, 16.29], [1.964, 5.518, 20.086], [1.988, 3.806, 23.752], [7.238, 1.401, 21.741], [5.479, 9.452, 18.547], [3.742, 6.656, 21.746], [0.226, 1.404, 21.746], [1.867, 2.846, 19.886], [5.487, 5.245, 22.229], [0.232, 9.376, 21.947], [7.237, 6.654, 21.75], [5.605, 5.803, 16.385], [3.733, 9.376, 21.94], [8.982, 3.805, 23.76], [9.004, 4.217, 18.604], [1.945, 4.294, 18.391], [3.736, 7.907, 23.333], [10.393, 1.583, 16.337], [0.234, 7.909, 23.34], [8.984, 5.246, 22.236], [1.955, 0.292, 20.098], [5.485, 1.362, 23.692], [7.234, 7.906, 23.337], [3.733, 1.401, 21.741], [8.96, 0.249, 19.884], [7.236, 9.373, 21.942], [5.486, 6.612, 23.706], [8.924, 9.54, 18.191], [0.233, 2.658, 23.33], [3.02, 2.669, 17.763], [5.485, 10.489, 22.223], [0.236, 6.656, 21.755], [8.982, 9.057, 23.764], [1.983, 10.493, 22.229], [5.482, 3.804, 23.753], [7.262, 6.923, 19.635], [7.489, 5.525, 18.114], [5.346, 2.77, 19.372], [9.025, 5.527, 20.151], [1.982, 1.366, 23.697], [8.982, 10.493, 22.23], [7.108, 1.718, 19.611], [1.987, 5.246, 22.23], [0.067, 2.953, 17.883], [8.98, 1.363, 23.703], [7.793, 8.524, 14.01], [5.594, 5.536, 20.0], [7.059, 1.578, 16.081], [3.148, 3.033, 15.76], [2.968, 10.007, 12.701], [10.424, 8.162, 17.814], [7.474, 3.013, 17.925], [9.238, 6.517, 15.039], [7.051, 6.717, 15.108], [3.928, 7.084, 15.83], [2.02, 7.951, 19.566], [3.829, 0.116, 18.107], [2.03, 8.01, 16.176], [9.112, 3.265, 13.248], [1.128, 8.077, 13.312], [2.057, 9.293, 17.933], [9.557, 7.713, 13.038], [0.471, 6.612, 16.236], [4.12, 8.005, 17.881], [2.064, 4.865, 16.2], [7.275, 3.314, 12.211], [5.515, 8.064, 19.999]]}, "structure_after_r2SCAN": {"cell_angstrom": [10.5, 10.5, 29.0], "elements": "O Si O Si O O Si Si O Si O Si O O O O Si O O O O Si Si O O O Si O O O O O Si O O O O Si O O O O Si O O Si Si Si O O O Si O O Si O O O O O O Si Si O O O O O Si Si Si Si O O O O O Hf O Hf O Hf O O O O Hf O O O Hf O O O Hf Hf O O O O O Hf O O O Hf O O O O O Hf Hf Hf Hf Hf Hf O O Hf O O O O Hf Hf O Hf O O Hf O Hf O O O O Hf Hf Hf O O O O Y Lu O O O O Lu Y O O O Y O Lu Y Lu O O O O", "tags": "11000111100000111010100001100110101010001001010000001100100111111111110012121112111122121221121111122122122212211212212221221212222211112212121111111111111111111111", "positions_angstrom": [[1.059, 4.242, 11.572], [6.406, 9.586, 13.85], [5.775, 4.204, 5.496], [0.482, 7.724, 6.14], [7.397, 4.171, 7.506], [2.956, 3.71, 9.887], [5.618, 10.006, 10.914], [2.229, 8.511, 12.457], [5.984, 9.233, 12.269], [7.151, 4.893, 6.06], [1.87, 5.605, 8.375], [2.647, 4.184, 8.385], [4.549, 8.046, 6.398], [10.038, 4.964, 7.371], [4.812, 0.857, 11.351], [7.069, 5.162, 10.224], [6.274, 6.49, 9.816], [0.224, 9.252, 5.595], [7.422, 7.684, 9.756], [6.677, 8.81, 7.51], [6.407, 0.671, 14.053], [1.114, 0.074, 6.048], [10.056, 5.0, 5.74], [2.691, 8.866, 8.301], [0.391, 0.531, 7.416], [9.939, 1.399, 12.379], [2.633, 3.804, 11.457], [0.072, 7.45, 7.715], [1.223, 1.496, 5.267], [10.344, 6.133, 9.914], [9.47, 9.408, 11.326], [8.544, 4.627, 5.236], [2.943, 9.273, 9.812], [0.797, 4.043, 5.26], [2.79, 2.306, 12.086], [3.434, 2.932, 5.551], [6.865, 10.199, 9.863], [5.918, 7.465, 7.029], [4.088, 4.281, 7.65], [10.306, 6.548, 5.258], [3.418, 7.453, 12.888], [8.363, 1.619, 7.601], [0.286, 5.98, 8.396], [7.022, 2.654, 9.6], [2.669, 10.062, 6.101], [7.632, 3.712, 10.679], [9.507, 0.617, 8.224], [7.537, 9.067, 8.856], [5.611, 6.534, 8.321], [2.092, 7.518, 6.088], [8.942, 9.605, 8.328], [4.738, 3.371, 6.454], [5.541, 8.825, 15.021], [9.855, 1.082, 9.747], [7.131, 2.637, 7.991], [1.788, 3.089, 7.513], [9.287, 3.792, 10.407], [5.706, 2.26, 7.224], [6.842, 6.506, 6.092], [5.476, 6.24, 13.638], [4.538, 9.128, 10.064], [9.75, 0.422, 11.199], [4.499, 6.266, 12.401], [5.089, 6.594, 10.92], [3.566, 4.86, 12.263], [2.096, 8.333, 10.825], [9.523, 5.557, 12.32], [2.533, 0.328, 10.188], [3.204, 0.801, 11.617], [10.205, 4.981, 11.008], [1.808, 2.898, 5.876], [3.081, 8.616, 6.735], [0.509, 0.596, 17.484], [2.057, 9.283, 23.235], [9.057, 3.01, 19.464], [5.557, 9.28, 23.231], [9.043, 8.309, 19.337], [0.288, 7.224, 19.137], [9.015, 0.408, 15.922], [3.808, 2.883, 22.797], [8.928, 2.997, 15.168], [3.654, 1.815, 18.97], [7.014, 0.634, 17.544], [3.802, 5.359, 17.921], [3.81, 4.353, 21.406], [7.31, 4.351, 21.415], [5.741, 4.602, 17.481], [2.066, 6.84, 23.18], [7.344, 8.548, 17.361], [0.307, 4.356, 21.419], [7.307, 2.878, 22.802], [0.264, 5.777, 17.59], [5.553, 0.48, 19.595], [9.057, 6.839, 23.187], [3.892, 7.009, 19.108], [0.36, 1.812, 19.173], [1.285, 2.473, 14.656], [5.316, 3.369, 15.872], [1.953, 5.742, 19.586], [2.061, 4.031, 23.227], [7.312, 1.626, 21.216], [5.538, 9.676, 17.972], [3.816, 6.881, 21.221], [0.3, 1.63, 21.221], [1.966, 3.075, 19.394], [5.56, 5.47, 21.703], [0.305, 9.601, 21.421], [7.31, 6.879, 21.224], [5.569, 6.156, 16.249], [3.806, 9.601, 21.414], [9.056, 4.03, 23.235], [9.087, 4.454, 18.072], [1.981, 4.517, 17.91], [3.809, 8.132, 22.808], [10.455, 1.846, 15.908], [0.307, 8.134, 22.815], [9.058, 5.471, 21.711], [2.033, 0.512, 19.566], [5.559, 1.587, 23.167], [7.308, 8.131, 22.811], [3.806, 1.626, 21.215], [9.051, 0.488, 19.366], [7.31, 9.598, 21.417], [5.559, 6.837, 23.181], [9.049, 9.814, 17.667], [0.306, 2.883, 22.805], [2.951, 2.855, 17.153], [5.558, 10.715, 21.698], [0.31, 6.882, 21.229], [9.056, 9.282, 23.239], [2.056, 10.718, 21.704], [5.555, 4.029, 23.228], [7.363, 7.154, 19.124], [7.674, 5.845, 17.493], [5.367, 2.96, 18.92], [9.089, 5.749, 19.616], [2.056, 1.591, 23.172], [9.056, 10.718, 21.705], [7.169, 1.933, 19.126], [2.061, 5.472, 21.705], [0.154, 3.196, 17.441], [9.054, 1.588, 23.178], [7.811, 8.779, 13.975], [5.749, 5.736, 19.453], [7.031, 1.9, 15.653], [3.2, 3.436, 15.188], [2.75, 10.091, 12.648], [10.534, 8.425, 17.312], [7.469, 3.297, 17.538], [9.252, 6.747, 14.83], [7.267, 7.24, 15.554], [3.992, 7.26, 15.324], [2.083, 8.159, 19.097], [3.93, 0.37, 17.553], [2.164, 8.384, 15.659], [9.472, 3.359, 13.175], [0.908, 8.056, 13.23], [2.168, 9.523, 17.466], [9.316, 7.745, 12.829], [0.642, 6.946, 15.706], [4.11, 8.234, 17.46], [2.27, 5.295, 15.691], [7.527, 3.312, 12.209], [5.645, 8.279, 19.426]]}, "run_times": ["melt and quench of 2 cells with the learned potential PET-MAD, 64 runs (164 atoms): 2,047 to 5,212 s each on 4 vCPUs (AMD EPYC, Intel Xeon).", "r²SCAN relaxation, 128 runs (164 atoms): 135 to 1,045 s each on 16 vCPUs (AMD EPYC, Intel Xeon).", "HSE06 single point, 4 runs (164 atoms): 810 to 1,024 s each on 16 vCPUs (Intel Xeon)."]}